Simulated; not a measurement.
{"formula": "ErRh3B2", "space_group": "P6/mmm", "property": "Bader charges", "method": {"name": "r²SCAN, with Bader's analysis of the density", "program": "our DFT code", "known_error": "In our tests on ten compounds of lanthanides with 4f in the core, our DFT code's charge on the lanthanide was 0.03 to 0.08 e higher than VASP's, and no other element's differed by more."}, "notes": ["A Bader charge is not an oxidation state: in a salt it's usually smaller, and in an alloy it also counts how the atoms share the space.", "Our own script averages the atoms' charges, and gives any maximum of the density on a bond between two like atoms of a non-metal or metalloid to those atoms.", "Electrons between the atoms, as in an electride, count as an atom's unless the density has a maximum there.", "The remaining notes are on the crystal's structure and ground state.", "Er is calculated as trivalent, with its 4f electrons held in the core, so their moment and levels are left out. Its PAW file is pslibrary's, regenerated with an added f projector that was set by agreement with VASP."], "values": {"mean_charges_e": {"Er": 1.68, "Rh": -0.5, "B": -0.09}, "mean_basin_volumes_Å3": {"Er": 14.4, "Rh": 15.9, "B": 7.8}}, "structure": {"cell": {"a": 5.364, "c": 3.114}, "sites": [["Er", "1a", 0, 0, 0], ["Rh", "3g", 0.5, 0, 0.5], ["B", "2c", "1/3", "2/3", 0]], "relaxed_in": "r²SCAN", "starting_structure": "a measured one from the Crystallography Open Database"}, "ground_state": {"method": "r²SCAN", "program": "our DFT code", "energy_above_hull_meV_per_atom": 0, "magnetic_order_without_4f_moments": "none"}, "notes_on_the_results": {"notes": ["The remaining notes are on the crystal's structure and ground state.", "The crystal's relaxation began in space group Cmmm with 6 atoms in the primitive cell, and ended within 0.03 Å of the higher symmetry of space group P6/mmm."]}, "run_times": {"this_property": ["Our DFT code, r²SCAN single point with Bader charges (6 atoms, 1,152 k-points): 30 s on 4 vCPUs (AMD EPYC)."]}}